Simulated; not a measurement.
{"material": "amorphous B₅₉P₂₃Al₁₈ oxide", "nominal_atomic_percent": {"Al": 6.59, "B": 21.61, "O": 63.37, "P": 8.42}, "how_its_cells_were_made": "The learned potential PET-MAD-S 1.6 cooled 6 melts of about 98 atoms (starting temperature 3400 to 4100 K) at 93 to 110 K/ps, with its pressure corrected to DFT's, to 45% of their starting temperature, and then to 300 K in a few ps. VASP, in r²SCAN+rVV10 without spin, then relaxed each glass's atoms and volume at 0 K. Springs kept the hot anions from pairing. So fast a quench leaves more disorder than a real glass has, and the composition may really crystallise or unmix.", "cell": "Number 3 of 6. One cell's values scatter about the glass's.", "atoms_in_the_cell": {"Al": 6, "B": 22, "O": 62, "P": 8}, "structure": {"method": "A learned potential's quench, last relaxed in r²SCAN+rVV10 by our DFT code.", "cubic_cell_side_angstrom": 10.808, "positions_angstrom": {"Al": [[9.67, 4.87, 5.84], [2.84, 3.75, 3.92], [0.94, 10.09, 10.07], [10.56, 4.65, 9.13], [6.28, 2.99, 10.36], [8.05, 3.78, 3.4]], "B": [[10.3, 0.07, 3.76], [8.05, 1.49, 9.24], [9.87, 8.52, 3.43], [8.62, 0.66, 7.12], [1.93, 8.63, 5.37], [8.77, 1.33, 2.43], [0.99, 1.89, 3.04], [1.8, 10.09, 7.44], [2.36, 5.67, 8.26], [6.0, 8.53, 4.24], [7.47, 8.86, 9.93], [4.49, 9.69, 2.84], [1.45, 8.05, 2.96], [5.19, 0.16, 4.78], [5.34, 2.7, 7.67], [7.2, 9.71, 6.23], [3.94, 0.52, 6.98], [4.66, 6.83, 8.67], [5.9, 8.83, 8.16], [8.64, 6.8, 9.97], [4.82, 6.23, 0.13], [9.32, 2.8, 7.69]], "O": [[3.27, 3.96, 2.26], [6.66, 7.35, 4.53], [8.31, 6.03, 5.98], [9.97, 4.02, 7.47], [5.13, 7.77, 7.78], [2.29, 7.62, 1.91], [2.21, 7.4, 6.0], [7.99, 8.47, 6.27], [2.92, 0.01, 7.76], [1.31, 5.36, 8.98], [7.81, 9.59, 0.25], [6.45, 3.69, 4.15], [0.13, 3.29, 10.26], [8.01, 6.68, 0.43], [6.22, 9.03, 9.49], [4.65, 0.04, 3.46], [0.16, 7.83, 2.8], [7.29, 4.32, 0.1], [3.73, 9.67, 1.67], [1.52, 2.67, 3.96], [3.33, 6.52, 8.62], [9.37, 1.8, 6.8], [2.43, 5.38, 4.47], [5.96, 3.26, 6.52], [9.44, 5.86, 9.51], [8.65, 2.72, 8.87], [5.57, 3.31, 8.82], [5.07, 8.51, 3.26], [2.07, 8.66, 4.01], [7.82, 5.23, 2.4], [9.12, 7.5, 4.18], [6.0, 1.35, 4.89], [5.43, 6.31, 9.66], [0.86, 9.88, 8.37], [8.36, 7.99, 9.35], [0.66, 0.59, 3.25], [8.09, 10.79, 6.11], [8.97, 9.02, 2.3], [4.19, 7.56, 0.37], [6.29, 9.71, 4.91], [6.3, 9.78, 7.3], [8.15, 2.48, 2.25], [9.12, 0.55, 1.29], [10.35, 9.52, 0.19], [0.75, 2.46, 1.73], [2.26, 9.08, 10.65], [4.14, 3.06, 4.84], [7.15, 1.5, 10.22], [1.14, 0.99, 10.52], [4.22, 10.77, 5.78], [1.64, 9.68, 6.12], [5.75, 5.96, 1.22], [2.54, 3.01, 0.05], [3.74, 5.18, 0.15], [0.33, 5.84, 5.77], [9.17, 0.85, 3.63], [2.47, 5.14, 6.92], [4.58, 1.59, 7.54], [8.36, 0.4, 8.46], [4.93, 2.98, 0.7], [9.32, 3.9, 4.52], [10.25, 9.62, 4.24]], "P": [[9.12, 9.83, 1.02], [1.83, 5.92, 5.75], [8.07, 7.34, 5.26], [1.08, 2.41, 0.23], [3.68, 3.81, 0.83], [7.22, 5.5, 1.04], [3.12, 8.45, 0.92], [5.63, 2.83, 5.06]]}}, "density": {"method": "The volume that VASP's r²SCAN+rVV10 gave after the learned potential's quench.", "known_error": "It was 4% from the measured density (root mean square) in 45 oxide glasses and dense films.", "g_per_cm3": 2.16}, "thermal_conductivity": {"method": "Calculated by the harmonic theory of Allen and Feldman, in r²SCAN+rVV10 without spin, by our plane-wave PAW DFT code. That relaxed the cell's atoms again at its volume, to 0.003 eV/Å, and found its force constants by perturbation theory, at 500 eV and Γ. They were interpolated to 4×4×4 wavevectors, with the long-ranged forces of the Born charges. A mode's diffusivity sums its couplings to the others by the heat flux, and we gave that sum's delta function a Gaussian's standard deviation of 1.9 meV, which is four spacings of the lower half of the modes. The modes have Bose–Einstein statistics, and the structure is frozen at every temperature. Anharmonicity, the long free paths of sound waves, any electrons' heat and a film's interfaces are left out.", "known_error": "It usually reads low, and it failed its check on films. For about 55 bulk oxide glasses at room temperature, it gave a median 0.8 of the measured value, and 0.65 to 1.1 for eight in ten. About a quarter of those were measured as diffusivities, which we multiplied by our own heat capacities. For 19 oxide and nitride films the median was 0.8 too, but that range was 0.5 to 1.6, and it predicted the changes between one laboratory's films no better than assuming none. In–Zn and In–Ga–Zn oxides read 0.45 to 0.75, and no oxide of Hf or Zr could be checked. Other temperatures are nearly unchecked, and the cold values can be much lower still, as Si₃N₄'s was at 100 K.", "at_300_k_w_per_m_k": 0.655, "along_x_y_and_z_at_300_k_w_per_m_k": [0.65, 0.661, 0.653], "by_temperature_w_per_m_k": {"100 K": 0.338, "150 K": 0.451, "200 K": 0.536, "250 K": 0.602, "300 K": 0.655, "400 K": 0.735, "500 K": 0.791, "600 K": 0.83}}, "dielectric_response": {"method": "Perturbation theory in r²SCAN+rVV10 by our DFT code, on a shifted 2×2×2 mesh, with the ions' part from the harmonic modes at Γ. One soft mode can dominate that part in a cell.", "known_error": "These weren't themselves checked against measurements. In 356 oxide cells both constants were a median 2% above those of a method in VASP, whose static constant erred by about 25% against measured oxides. That one was 1.6 to 1.8 times too high for five of nine films with much La or Zr, and only 0.4 to 0.6 of the four highest measured constants, those of Nb₂O₅, SrTa₂O₆, LaLuO₃ and a bismuth borate.", "electronic_dielectric_constant": 2.22, "static_dielectric_constant": 3.96, "mean_born_charges_e": {"Al": 2.87, "B": 2.26, "O": -1.54, "P": 3.6}}, "run_times": ["r²SCAN+rVV10 relaxation, perturbation theory with a field and Allen–Feldman sums in our DFT code (98 atoms): 359 s on 16 vCPUs (AMD EPYC)."]}